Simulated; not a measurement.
{"formula": "TiPd", "space_group": "Pmma", "property": "surface energy and work function", "of": {"face": "(0 0 1)", "termination": "Ti, with Pd at 0.60 Å beneath it as cut"}, "method": {"name": "r²SCAN on a slab", "program": "dft", "known_error": "In our r²SCAN tests on four faces of Fe and Ni, work functions were 0.25 to 1.0 eV too low, and Fe's mean surface energy matched measurement; other magnets' are untested."}, "notes": ["The slab was started in the crystal's magnetic order, and no other was tried at the face.", "The surface stress is rough: in our test on one face of a metal, it went from 0.8 to 1.9 N/m with the mesh and the thickness.", "The moments are sizes, for each element's outermost atoms, however deep those lie. Each is within a sphere whose radius is about 0.4 of its atom's shortest bond, so a change in that bond at the face changes the value by that alone.", "The cut breaks 31.3 Ti–Pd (2.86 Å) and 15.6 Ti–Ti (2.93 Å) bonds per nm², for the two new faces together.", "The slab is bare and stoichiometric. A learned potential (PET-OMat) chose its cut and starting positions, from which r²SCAN relaxed it. A reconstruction may have been missed, and no other thickness was tried.", "The remaining notes are on the crystal's structure and ground state.", "A real form can lie above another if it is made at high pressure or temperature. DFT can also misrank two forms, as r²SCAN puts rutile above anatase, and hcp Co above bcc.", "r²SCAN can give a metal moments that are too large, or that the real one lacks, and can choose the wrong order."], "caution": "The crystal's structure or ground state is in some doubt; see the notes after the results.", "structure": {"cell": {"a": 4.508, "b": 2.837, "c": 4.856}, "sites": [["Ti", "2e", 0.25, 0, 0.1934], ["Pd", "2f", 0.25, 0.5, 0.6822]], "relaxed_in": "r²SCAN", "starting_structure": "a calculated one from the Materials Project", "slab": {"atoms": 16, "thickness_A": 19.4, "surface_cell": {"a": 2.84, "b": 4.51, "gamma": 90.0}}}, "values": {"surface_energy_J_per_m2": 1.81, "work_function_eV": 3.9, "tensile_surface_stress_averaged_over_directions_N_per_m": 0.9, "outer_atoms_move_out_from_slab_middle_A": {"Ti": -0.14}, "moment_within_spheres_of_topmost_atoms_μB": {"Ti": 0.6}, "their_moment_within_spheres_in_the_crystal_μB": {"Ti": 0.7}}, "ground_state": {"method": "r²SCAN", "program": "dft", "energy_above_hull_meV_per_atom": 6, "magnetic_order": "antiferromagnetic", "kind_of_order_is_decided_in_this_method": false}, "notes_on_the_results": {"notes": ["Another cut of this face gives 1.68 J/m².", "The remaining notes are on the crystal's structure and ground state.", "The crystal lies 6 meV per atom above another structure of this formula, one built by analogy in space group P31m.", "The magnetic order is undecided, since the lowest states are too close to rank with confidence."]}, "run_times": {"this_property": ["The learned potential PET-OMat, first guess at the structure, which DFT may not use (8 atoms): 10 s on 4 vCPUs (AMD EPYC).", "The learned potential PET-OMat, screening and relaxations of candidate slabs, 3 runs (at most 96 atoms): from 23 s (1 face) to 89 s (12 faces) on 16 vCPUs (Intel Xeon), summing to 2.5 min.", "r²SCAN relaxation in a fixed cell, 5 runs (spin-polarised, cell with vacuum): from 2.1 min (16 atoms, 104 k-points, 4 steps) to 20 min (32 atoms, 39 k-points, 4 steps) on 16 vCPUs (AMD EPYC), summing to 42 min.", "r²SCAN single point, 8 runs (spin-polarised): from 21 s (8 atoms, 1,680 k-points) to 21 min (32 atoms, 100 k-points, cell with vacuum) on 16 vCPUs (AMD EPYC), summing to 34 min.", "Together these used 21 vCPU-hours.", "These runs were for 5 cuts of its faces together."]}}